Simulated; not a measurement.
{"formula": "Cs4AuICl2", "space_group": "I4/mmm", "property": "orbital make-up of the electronic states", "method": {"name": "r²SCAN+rVV10, with Löwdin's projections of the states", "program": "our DFT code", "known_error": "In our tests on 61 crystals, our DFT code and VASP agreed within 0.05 eV on a centre and 1 point on a share nine times in ten, but another choice of orbitals often changes a share by 10 to 60% of itself, and typically moves a centre by 0.1 eV, or by 0.3 for an early metal's d and 0.7 for a metal's p."}, "notes": ["Our DFT code projects the states on free atoms' orbitals, made orthogonal by Löwdin's method, and our own script averages over energy, so counts and shares are approximate.", "A shell's centre is the mean energy of the middle 80% of its filled states, over all its element's atoms, and its marks are the means around their 10% and 90% points. Its count includes its share of the bonds, so a formally empty shell has one too.", "Energies are from the valence-band top, and states are counted down to −12 eV, or −17 for Cs 5p, I 5p and Cl 3p. A shell may have gaps between its marks, so its centre is a mean and needn't be a level. Weight in a distant band can pull a mark far out, and the centre too.", "The shares of the highest filled and the lowest empty state are means over any states that are degenerate with them. Those within 0.3 eV can differ, since a flatter band nearby can outweigh that state.", "The empty d shell of Cs isn't projected on, so the other atoms' shares take in part of that weight.", "These states are calculated without spin–orbit coupling, which would split Au 5d, Cs 5p and I 5p.", "The remaining notes are on the crystal's structure and ground state.", "In our tests on compounds of Rh, Ir, Pd, Pt or Au with oxygen or a halogen, the gap in r²SCAN+rVV10 was typically 30 to 50% narrower than HSE06's, which may itself be too wide.", "With spin–orbit coupling a gap in r²SCAN+rVV10 is usually too narrow, so it needn't be nearer the real one than the gap without."], "caution": "Some of these results are doubtful; see the notes after them.", "structure": {"cell": {"a": 7.22, "c": 14.357}, "sites": [["Cs", "4c", 0, 0.5, 0], ["Cs", "4e", 0, 0, 0.2408], ["Au", "2a", 0, 0, 0], ["I", "2b", 0, 0, 0.5], ["Cl", "4d", 0, 0.5, 0.25]], "relaxed_in": "r²SCAN+rVV10", "starting_structure": "a calculated one from the Alexandria database"}, "values": {"filled_shells": {"Cs 5p": {"electrons_per_atom": 6.0, "centre_eV": -7.47, "lower_mark_eV": -7.6, "upper_mark_eV": -7.4}, "Au 5d": {"electrons_per_atom": 10.0, "centre_eV": -1.36, "lower_mark_eV": -1.4, "upper_mark_eV": -1.2}, "I 5p": {"electrons_per_atom": 5.7, "centre_eV": -1.28, "lower_mark_eV": -1.7, "upper_mark_eV": -1.0}, "Cl 3p": {"electrons_per_atom": 5.8, "centre_eV": -1.58, "lower_mark_eV": -1.8, "upper_mark_eV": -1.4}}, "shares_within_0.3_eV_of_the_valence_band_top_percent": {"I 5p": 4, "Au 5d": 1, "Cl 3p": 1, "the rest": 95}, "shares_within_0.3_eV_of_the_conduction_band_bottom_percent": {"I 5p": 2, "Cl 3p": 1, "the rest": 97}, "shares_of_the_highest_filled_state_percent": {"I 5p": 3, "the rest": 96}, "shares_of_the_lowest_empty_state_percent": {"I 5p": 3, "Cl 3p": 1, "the rest": 96}}, "ground_state": {"method": "r²SCAN+rVV10", "program": "our DFT code", "energy_above_hull_meV_per_atom": 90, "magnetic_order": "none"}, "notes_on_the_results": {"notes": ["The highest energy at which Cs 5p holds most of the states is −7.26 eV, and the next band begins 5.35 eV above that.", "The rest of the states lies in shells that aren't named, such as most elements' outer s, or in no orbital, as between the atoms. At the valence-band top and conduction-band bottom it is so large that the named shells are a poor description. Most metals' empty p shells aren't projected on, so their neighbours' counts and shares take in part of that weight."]}, "run_times": {"this_property": ["Our DFT code, r²SCAN+rVV10 single point with density of states (8 atoms, 4×4×4 k-mesh, 9×9×9 k-mesh for the density of states): 14 s on 16 vCPUs (Intel Xeon)."]}}